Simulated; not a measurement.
{"formula": "C13H22O2", "space_group": "P2_1", "property": "refractive index and optical absorption", "method": {"name": "r²SCAN+rVV10 by independent particles, moved to HSE06's gap, without excitons, local fields, phonons or spin–orbit coupling", "program": "dft", "known_error": "In our tests on three crystals of molecules or rare-gas atoms the refractive index was 6 to 9% too high, partly because their relaxed cells are denser than the measured ones."}, "notes": ["The onsets rest on HSE06's gap, which is too narrow in such crystals, and leave out excitons, which lower a real edge and so take back much of that error, or reverse it. In our two tests, that gap lay 0.3 and 0.4 eV above the measured edge of absorption.", "Coordinates of k are in the reciprocal axes of the conventional cell.", "The remaining notes are on the crystal's structure and ground state.", "In a crystal of molecules, the gap in r²SCAN+rVV10 was typically 35 to 45% narrower than by G₀W₀ in our tests."], "values": {"refractive_index_at_long_wavelengths": 1.62, "electronic_permittivity": 2.62, "refractive_index_at_589_nm": 1.63, "refractive_index_at_589_nm_by_polarisation": {"at 26° from a": 1.61, "along b": 1.62, "at 27° from c": 1.67}, "birefringence_at_long_wavelengths": 0.058, "birefringence_at_589_nm": 0.064, "abbe_number": 58, "onset_of_direct_absorption_at_1_per_μm_eV": 6.06, "onset_above_band_gap_eV": 0.0, "onset_of_direct_absorption_at_10_per_μm_eV": 6.4, "direct_absorption_at_589_nm_per_μm": 0, "efficiency_of_an_ideal_solar_cell_0.5_μm_thick_by_direct_absorption_percent": 0.0}, "structure": {"cell": {"a": 7.819, "b": 7.117, "c": 10.13, "beta": 90.27}, "sites": [["C", "2a", 0.0061, 0, 0.2023], ["C", "2a", 0.0255, 0.0969, 0.7371], ["C", "2a", 0.1428, 0.6996, 0.2884], ["C", "2a", 0.1607, 0.3912, 0.8263], ["C", "2a", 0.1611, 0.87, 0.1982], ["C", "2a", 0.1824, 0.2284, 0.7243], ["C", "2a", 0.1958, 0.3066, 0.5826], ["C", "2a", 0.2402, 0.1578, 0.48], ["C", "2a", 0.3107, 0.5217, 0.8329], ["C", "2a", 0.3469, 0.1182, 0.7561], ["C", "2a", 0.3884, 0.9675, 0.6537], ["C", "2a", 0.3915, 0.5693, 0.9437], ["C", "2a", 0.4029, 0.0517, 0.5158], ["H", "2a", -0.0045, 0.0664, 0.2992], ["H", "2a", 0.0081, 0.8804, 0.8636], ["H", "2a", 0.0259, 0.1052, 0.022], ["H", "2a", 0.0371, -0.0186, 0.6661], ["H", "2a", 0.0779, 0.3774, 0.5528], ["H", "2a", 0.1354, 0.0564, 0.4719], ["H", "2a", 0.1481, 0.3268, 0.924], ["H", "2a", 0.1505, 0.7413, 0.3925], ["H", "2a", 0.177, 0.8225, 0.096], ["H", "2a", 0.2481, 0.6011, 0.2721], ["H", "2a", 0.2514, 0.2235, 0.3826], ["H", "2a", 0.276, 0.9506, 0.2229], ["H", "2a", 0.2955, 0.4142, 0.5811], ["H", "2a", 0.2886, 0.8592, 0.6533], ["H", "2a", 0.3353, 0.0554, 0.8541], ["H", "2a", 0.3526, 0.5845, 0.7407], ["H", "2a", 0.3529, 0.5117, 0.0383], ["H", "2a", 0.4269, 0.9424, 0.4422], ["H", "2a", 0.4535, 0.218, 0.7612], ["H", "2a", 0.4975, 0.6677, 0.9443], ["H", "2a", 0.5069, 0.8955, 0.6818], ["H", "2a", 0.5125, 0.1478, 0.5129], ["O", "2a", 0.0239, 0.0178, 0.8667], ["O", "2a", 0.0311, 0.1525, 0.1135]], "relaxed_in": "r²SCAN+rVV10", "starting_structure": "a measured one from the Crystallography Open Database"}, "ground_state": {"method": "r²SCAN+rVV10", "program": "dft", "energy_above_hull_meV_per_atom": 109, "magnetic_order": "none"}, "notes_on_the_results": {"notes": ["Every transition is moved up by 1.07 eV, which makes the least direct gap 6.06 eV, as in HSE06. That is also its band gap.", "The transition across r²SCAN+rVV10's least direct gap, at the zone-boundary point k = (0.5, 0, −0.5), is weak: its Kane energy 2|p|²/m is 0.91 eV, as a mean over polarisations. No transition at that point up to 3.0 eV higher has a mean Kane energy of 1 eV.", "Some polarisation reaches 1 per μm at 6.06 eV, and at 6.54 eV all of them do, a spread of 0.48 eV. The first polarisation lies at 39° from c and the last at 34° from a, 86° apart.", "Up to 13 eV, the mean ε₂, smoothed by 0.1 eV, has a peak of 1.7 at 6.6 eV."]}, "run_times": {"this_property": ["HSE06 single point with band energies (74 atoms, 12 k-points, bands at 6 k-points): 65 s on 16 vCPUs (Intel Xeon).", "r²SCAN+rVV10 single point with independent-particle optics (74 atoms, 36 k-points, 18-point k-mesh for the optics, 240 bands, k·p interpolation between the k-points): 57 s on 16 vCPUs (Intel Xeon).", "r²SCAN+rVV10 single point with independent-particle optics (74 atoms, 36 k-points, 1 k-point for the optics, 110 empty bands): 76 s on 16 vCPUs (Intel Xeon).", "Together these used 53 vCPU-minutes."]}}